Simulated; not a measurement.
{"formula": "Pb2HgNpO8", "space_group": "Cmmm", "property": "band gap", "method": {"name": "HSE06, without phonons or spin–orbit coupling", "program": "dft", "known_error": "We have no test on such magnets, and in our tests on four magnetic dioxides of actinides HSE06 missed the measured gap by 0.3 eV on average."}, "notes": ["Whether the gap is direct is judged in the zone of the magnetic cell, which is twice as large as the crystal's primitive cell and folds its bands.", "Spin–orbit coupling, which is left out, splits a partly filled f shell, and may change this gap markedly.", "The remaining notes are on the crystal's structure and ground state.", "A partly filled 5f shell has several states in r²SCAN, and a calculation can end in one that is up to 0.1 eV per atom above the lowest, with another gap and another ranking of the magnetic orders.", "The ground state's moments on neptunium are the spins alone, without the orbital moments that spin–orbit coupling brings. The real moments on neptunium, and their order, may be quite different, or they may vanish.", "r²SCAN puts the filled 5f levels of neptunium too high and the empty ones too low, so the real gap may be much wider than r²SCAN's, as it was by 1.5 to 2 eV in our tests of three dioxides.", "r²SCAN can choose the wrong magnetic order, or give one to a crystal that really has none."], "caution": "The crystal's structure or ground state is in some doubt; see the notes after the results.", "structure": {"cell": {"a": 7.173, "b": 7.235, "c": 6.738}, "sites": [["Pb", "4k", 0, 0, 0.2489], ["Hg", "2b", 0.5, 0, 0], ["Np", "2c", 0.5, 0, 0.5], ["O", "4g", 0.1901, 0, 0], ["O", "4h", 0.1944, 0, 0.5], ["O", "8n", 0, 0.3043, 0.2882]], "relaxed_in": "r²SCAN", "starting_structure": "a calculated one from the Alexandria database"}, "values": {"band_gap_eV": 1.63, "gap_type": "indirect", "least_direct_gap_eV": 1.94, "band_gap_with_spin_orbit_eV": null}, "ground_state": {"method": "r²SCAN", "program": "dft", "energy_above_hull_meV_per_atom": 73, "band_gap_eV": 0.9, "band_gap_with_spin_orbit_eV": 0.75, "magnetic_order": "antiferromagnetic", "kind_of_order_is_decided_in_this_method": false}, "notes_on_the_results": {"notes": ["HSE06 with spin–orbit coupling isn't set up here for magnets. The change that the coupling makes in r²SCAN would leave a gap of 1.48 eV, but what it does to this partly filled shell there needn't hold in HSE06.", "The remaining notes are on the crystal's structure and ground state.", "The magnetic order is undecided, since the lowest states are too close to rank with confidence.", "The gap depends on the order: in r²SCAN and on the same k-points, another state, with a net moment of 1.0 μB per formula unit, has a gap that is 0.06 eV narrower."]}, "run_times": {"this_property": ["HSE06 single point with band energies, 2 runs (24 atoms, 24 k-points, bands at 6 k-points, spin-polarised): 9.5 to 12 min each on 16 vCPUs (Intel Xeon).", "PBEsol+U single point, 2 runs (24 atoms, 8 k-points, spin-polarised): 61 to 68 s each on 4 vCPUs (Intel Xeon).", "PBEsol+U search for the lowest filling of the orbitals (24 atoms, 8 k-points, spin-polarised, light settings): 34 s on 4 vCPUs (Intel Xeon).", "Together these used 5.8 vCPU-hours."]}}